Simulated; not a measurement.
{"formula": "In4GeS4", "space_group": "Pa-3", "property": "large polarons", "method": {"name": "r²SCAN, by Fröhlich's model and Feynman's solution of it, from the band masses, the Born charges and the vibrations at Γ", "program": "dft", "known_error": "In our tests on six simple semiconductors and halides, the electrons' coupling lay within 20% of the value that follows from measurements in five (listed by Devreese, arXiv:cond-mat/0004497) and was half of it in CuCl (whose measured phonon we took from memory), and holes, edges of d or f bands and compounds of Pb, Bi or Po weren't tested."}, "notes": ["Spin–orbit coupling is left out. Where an edge is made of the levels of In, other than s levels, it can change that carrier's mass severalfold, and the other values change with the mass.", "Masses are in electron masses, at the polar phonons' energy from each band edge, and α is the Fröhlich coupling. The model leaves out short-range forces, which can trap a carrier whatever its α.", "The remaining notes are on the crystal's structure and ground state.", "The gap in r²SCAN is typically 20 to 30% too narrow, by our tests."], "structure": {"cell": {"a": 12.304}, "sites": [["In", "8c", 0.2237, 0.2237, 0.2237], ["In", "24d", 0.0355, 0.5603, 0.7256], ["Ge", "8c", 0.1009, 0.1009, 0.1009], ["S", "8c", 0.4234, 0.4234, 0.4234], ["S", "24d", 0.0771, 0.7464, 0.1691]], "relaxed_in": "r²SCAN", "starting_structure": "a measured one from the Crystallography Open Database"}, "values": {"electron_frohlich_coupling": 0.41, "electron_polaron_binding_meV": 14, "electron_polaron_mass_m_e": 0.18, "hole_frohlich_coupling": 1.0, "hole_polaron_binding_meV": 34, "hole_polaron_mass_m_e": 1.6, "mean_longitudinal_polar_phonon_meV": 34}, "ground_state": {"method": "r²SCAN", "program": "dft", "energy_above_hull_meV_per_atom": 0, "magnetic_order": "none"}, "notes_on_the_results": {"notes": ["ε∞ is 7.39 and ε₀ is 11.6, and 1/ε∞ − 1/ε₀, as a mean over directions, is 0.0494. The longitudinal polar modes that screen most lie between 25 and 41 meV.", "Electrons, at Γ: the conductivity mass is 0.17, and α uses ⟨√m⟩² = 0.17. Summed over the polar modes, α is 0.41, and with a mean phonon of 34 meV the length √(ħ/2mω) is 26.1 Å. The polaron is bound by 13.9 meV, and its mass is 0.18.", "Holes, at Γ: the conductivity mass is 1.3, and α uses ⟨√m⟩² = 0.99, over 3 bands. Summed over the polar modes, α is 1.00, and with a mean phonon of 34 meV the length √(ħ/2mω) is 10.7 Å. The polaron is bound by 34.3 meV, and its mass is 1.6. By direction and band, the masses run from about 0.19 to 2.5 or more, so one mass stands for them only roughly."]}, "run_times": {"this_property": ["r²SCAN DFPT Γ-point phonons, permittivity and Born charges with their ground state (72 atoms, 3×3×3 k-mesh, further k-points of its own for the field's response): 27 s on one H100 GPU.", "r²SCAN single point with band energies (72 atoms, 2×2×2 k-mesh, bands at 56 k-points): 2.5 min on 16 vCPUs (AMD EPYC).", "Together these used 39 vCPU-minutes and 27 s of an H100."]}}